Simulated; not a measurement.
{"formula": "Y6SnSb2", "space_group": "P-62m", "property": "plasma frequency and Fermi velocity", "method": {"name": "r²SCAN+rVV10", "program": "Our DFT code and BoltzTraP2 26.3.1", "known_error": "In our tests on 28 metals, its plasma frequencies missed the measured ones by 13% in the median and were mostly too high, most of all in the magnets Fe and FeSn, at 1.7 and 2.6 times the measured."}, "notes": ["BoltzTraP2 interpolated the bands from 138 irreducible k-points. The sums over the Fermi surface are at 300 K, without spin–orbit coupling, averaged over magnetic domains. The plasma frequency is Drude's, unscreened. All electrons are taken to have one mean free path λ, which isn't calculated. Correlations that make electrons heavier are left out.", "These are the figures of the magnetic order that is given, and can change much with that order.", "The remaining notes are on the crystal's structure and ground state.", "r²SCAN+rVV10 can give a metal moments that are too large, or that the real one lacks, and can choose the wrong order."], "caution": "The crystal's structure or ground state is in some doubt; see the notes after the results.", "values": {"plasma_frequency_eV": 2.0, "rms_fermi_velocity_1e5_m_per_s": 2.54, "resistivity_times_mean_free_path_1e-16_ohm_m2": 34.4, "lowest_plasma_frequency_eV": 1.47, "highest_plasma_frequency_eV": 2.78, "resistivity_times_mean_free_path_along_best_axis_1e-16_ohm_m2": 18.9, "resistivity_times_mean_free_path_along_worst_axis_1e-16_ohm_m2": 58.0, "spin_polarisation_of_current_percent": 30}, "structure": {"cell": {"a": 8.236, "c": 4.36}, "sites": [["Y", "3f", 0.4065, 0, 0], ["Y", "3g", 0.7439, 0, 0.5], ["Sn", "1a", 0, 0, 0], ["Sb", "2d", "1/3", "2/3", 0.5]], "relaxed_in": "r²SCAN+rVV10", "starting_structure": "a calculated one from the Alexandria database"}, "ground_state": {"method": "r²SCAN+rVV10", "program": "our DFT code", "energy_above_hull_meV_per_atom": 33, "magnetic_order": "ferromagnetic", "kind_of_order_is_decided_in_this_method": false}, "repeats": [{"of": "a sum over the Fermi surface", "report": ["Fermi surface at 300 K, on the structure that our DFT code relaxed, by BoltzTraP2 on VASP's bands in r²SCAN+rVV10 without spin–orbit coupling, averaged over magnetic domains.", "The plasma frequency is 1.47 eV in the ab plane and 2.81 along c, with a root mean square of 2.02. The root-mean-square velocity is 2.59 × 10⁵ m/s.", "With one mean free path for all electrons, the resistivity times that path is 59.0 × 10⁻¹⁶ Ω m² in the ab plane and 18.8 along c, with a harmonic mean of 34.4.", "The mean plasma frequency is 1.65 eV for the majority spin and 1.17 eV for the minority spin, which add in squares. In this sum the two have 0.23 and 0.43 states per eV and atom, with root-mean-square velocities of 3.58 and 1.86 × 10⁵ m/s. With one relaxation time, the current's spin polarisation is 33%, in favour of the majority spin.", "Each run chooses its own uniform k-mesh, which here has 792 points, so part of any difference from another run may be the mesh's."], "run_times": {"this_calculation": ["BoltzTraP2, band interpolation and Boltzmann transport, 2 runs (9 atoms, 11 bands): 3 s (63 irreducible k-points) and 4 s (138 irreducible k-points) on 4 vCPUs (AMD EPYC)."]}}], "notes_on_the_results": {"notes": ["The plasma frequency is 1.47 eV in the ab plane and 2.78 along c, with a root mean square of 2.00.", "The resistivity times λ is 58.0 × 10⁻¹⁶ Ω m² in the ab plane and 18.9 along c, with a harmonic mean of 34.4.", "The mean plasma frequency is 1.62 eV for the majority spin and 1.18 eV for the minority spin, which add in squares. In these sums the two spins have 0.24 and 0.44 states per eV and atom, with root-mean-square velocities of 3.48 and 1.86 × 10⁵ m/s. With one relaxation time, the current's spin polarisation is 30%, in favour of the majority spin.", "The remaining notes are on the crystal's structure and ground state.", "The magnetic order is undecided, since the lowest states are too close to rank with confidence.", "In its magnetic order, a distortion strains the crystal by up to 0.3% and shifts atoms by up to 0.03 Å, which is averaged out in the structure that is given."]}, "run_times": {"this_property": ["Our DFT code, r²SCAN+rVV10 single point with band energies, 3 runs (9 atoms, 432 k-points, spin-polarised): from 43 s (bands at 138 k-points) to 69 s (bands at 63 k-points) on 16 vCPUs, summing to 2.7 min.", "BoltzTraP2, band interpolation and Boltzmann transport, 2 runs (9 atoms, 11 bands): 3 s (63 irreducible k-points) and 3 s (138 irreducible k-points) on 4 vCPUs (AMD EPYC).", "Together these used 44 vCPU-minutes."]}}